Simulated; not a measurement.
{"formula": "Rb2SnAs2", "space_group": "Ibam", "property": "band gap under pressure", "method": {"name": "r²SCAN+rVV10, from cells of slightly less and more volume with the shape and atoms relaxed, at 0 K", "program": "dft", "known_error": "In our tests of r²SCAN on nine mostly stiff crystals without moments, the gap's dE/d ln V was on average 1.0 eV from the measured one and its dE/dP 7 meV per GPa, though a soft crystal's error per GPa can be many times that."}, "notes": ["The slopes leave out spin–orbit coupling, which can change them.", "The remaining notes are on the crystal's structure and ground state.", "The gap in r²SCAN+rVV10 is typically 20 to 30% too narrow, by our tests."], "structure": {"cell": {"a": 7.422, "b": 14.014, "c": 6.904}, "sites": [["Rb", "8j", 0.1599, 0.3548, 0], ["Sn", "4a", 0, 0, 0.25], ["As", "8j", 0.1826, 0.104, 0]], "relaxed_in": "r²SCAN+rVV10", "starting_structure": "a measured one from the Crystallography Open Database"}, "values": {"gap_slope_with_pressure_meV_per_GPa": 140, "gap_slope_with_log_volume_eV": -2.96, "least_direct_gap_slope_with_log_volume_eV": -3.67, "hydrostatic_bulk_modulus_GPa": 21.2}, "ground_state": {"method": "r²SCAN+rVV10", "program": "dft", "energy_above_hull_meV_per_atom": 0, "band_gap_eV": 1.21, "band_gap_with_spin_orbit_eV": 1.22, "magnetic_order": "none"}, "notes_on_the_results": {"notes": ["With 2% less and more volume (steps of 0.02 in ln V), and the shape and atoms relaxed, the pressure changes by +0.45 and −0.40 GPa, which is a bulk modulus of 21.2 GPa. Each 1% of volume changes a by 0.39%, b by 0.34% and c by 0.27%.", "The r²SCAN+rVV10 gap changes by +60 meV when squeezed and by −58 meV when stretched, so dE/d ln V is −2.96 eV and dE/dP is 139.9 meV per GPa.", "The least direct gap changes by +73 meV when squeezed and by −73 meV when stretched, so its dE/d ln V is −3.67 eV and its dE/dP is 173.3 meV per GPa."]}, "run_times": {"this_property": ["r²SCAN+rVV10 relaxation in a fixed cell, 6 runs (10 atoms, 135 k-points): from 9 s (1 step) to 20 s (4 steps) on 16 vCPUs (AMD EPYC), summing to 79 s.", "r²SCAN+rVV10 single point with band energies (10 atoms, 32 k-points, bands at 38 k-points): 9 s on 16 vCPUs (AMD EPYC).", "r²SCAN+rVV10 single point with band energies, 2 runs (10 atoms, 32 k-points, bands at 26 k-points): 14 to 19 s each on 4 vCPUs (AMD EPYC).", "Together these used 26 vCPU-minutes."]}}